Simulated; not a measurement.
{"formula": "La4GeTe2Se", "space_group": "P2/m", "property": "orbital make-up of the electronic states", "method": {"name": "r²SCAN+rVV10, with Löwdin's projections of the states", "program": "our DFT code", "known_error": "In our tests on 61 crystals, our DFT code and VASP agreed within 0.05 eV on a centre and 1 point on a share nine times in ten, but another choice of orbitals often changes a share by 10 to 60% of itself, and typically moves a centre by 0.1 eV, or by 0.3 for an early metal's d and 0.7 for a metal's p."}, "notes": ["Our DFT code projects the states on free atoms' orbitals, made orthogonal by Löwdin's method, and our own script averages over energy, so counts and shares are approximate.", "A shell's centre is the mean energy of the middle 80% of its filled states, over all its element's atoms, and its marks are the means around their 10% and 90% points. Its count includes its share of the bonds, so a formally empty shell has one too.", "Energies are from the Fermi level, and states are counted down to −12 eV, or −17 for La 5d, Ge 4s, Ge 4p, Te 5s, Te 5p and Se 4p. A shell may have gaps between its marks, so its centre is a mean and needn't be a level. Weight in a distant band can pull a mark far out, and the centre too.", "Densities of states are of both spins, and are converged to about 5%, except beside narrow peaks and in dips. Those at the Fermi level are averaged over about 0.1 eV, so beside a steep edge they take in its tail.", "The rest of the states lies in shells that aren't named, such as most elements' outer s, or in no orbital, as between the atoms. Most metals' empty p shells aren't projected on, so their neighbours' counts and shares take in part of that weight.", "The d shell of La is wide enough to take in part of the neighbours' states, so its weight in the filled states and at the Fermi level can be too high.", "The f shell of La is empty in the free atom, so its count is mixed in from other states, and its weight in the filled states and at the Fermi level depends much on the projection.", "These states are calculated without spin–orbit coupling, which would split Se 4p and Te 5p."], "values": {"filled_shells": {"La 5d": {"electrons_per_atom": 2.1, "centre_eV": -2.79, "lower_mark_eV": null, "upper_mark_eV": -0.4}, "La 4f": {"electrons_per_atom": 0.2, "centre_eV": -2.08, "lower_mark_eV": -4.6, "upper_mark_eV": -0.2}, "Ge 4s": {"electrons_per_atom": 1.3, "centre_eV": -7.78, "lower_mark_eV": -7.9, "upper_mark_eV": -7.3}, "Ge 4p": {"electrons_per_atom": 3.0, "centre_eV": -1.53, "lower_mark_eV": -2.2, "upper_mark_eV": -1.2}, "Te 5s": {"electrons_per_atom": 1.6, "centre_eV": -11.93, "lower_mark_eV": -12.1, "upper_mark_eV": -11.8}, "Te 5p": {"electrons_per_atom": 4.4, "centre_eV": -3.64, "lower_mark_eV": -4.5, "upper_mark_eV": -2.8}, "Se 4p": {"electrons_per_atom": 4.5, "centre_eV": -4.29, "lower_mark_eV": -4.9, "upper_mark_eV": -3.4}}, "states_at_the_fermi_level_per_eV_per_atom": 0.44, "mean_states_per_eV_per_atom_in_ranges_from_the_fermi_level": {"−1.5 to 0 eV": 0.4, "−0.3 to 0 eV": 0.42, "0 to 0.3 eV": 0.43, "0 to 1.5 eV": 1.0}, "shares_at_the_fermi_level_percent": {"La 5d": 75, "La 4f": 12, "Te 5p": 4, "Ge 4p": 4, "Se 4p": 1, "the rest": 4}, "states_at_the_fermi_level_per_eV_per_atom_of_its_element": {"La 5d": 0.65, "La 4f": 0.1, "Ge 4s": 0.002, "Ge 4p": 0.12, "Te 5s": 0.002, "Te 5p": 0.073, "Se 4p": 0.041}}, "structure": {"cell": {"a": 7.679, "b": 4.443, "c": 7.854, "beta": 109.14}, "sites": [["La", "2m", 0.2518, 0, 0.7737], ["La", "2n", 0.237, 0.5, 0.2256], ["Ge", "1a", 0, 0, 0], ["Te", "1f", 0, 0.5, 0.5], ["Te", "1g", 0.5, 0, 0.5], ["Se", "1e", 0.5, 0.5, 0]], "relaxed_in": "r²SCAN+rVV10", "starting_structure": "a calculated one from the Alexandria database"}, "ground_state": {"method": "r²SCAN+rVV10", "program": "our DFT code", "energy_above_hull_meV_per_atom": 1, "magnetic_order": "none"}, "notes_on_the_results": {"notes": ["Part of La 5d lies far down, among the s bands, which pull its lower mark down to −7.8 eV, so that isn't given as a value.", "Within 1.5 eV of the Fermi level the density of states, per eV and atom and averaged over about 0.1 eV, is highest (4.35) at the upper end of that range. Within 1.5 eV of the Fermi level it is lowest (0.084) at −0.95 eV."]}, "run_times": {"this_property": ["Our DFT code, r²SCAN+rVV10 single point with density of states (8 atoms, 200 k-points, 1,215-point k-mesh for the density of states): 42 s on 16 vCPUs (AMD EPYC)."]}}